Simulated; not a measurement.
{"formula": "MgHg2S3", "space_group": "Imm2", "property": "Pockels effect", "method": {"name": "r²SCAN perturbation theory for χ⁽²⁾, the Raman tensors and the Born charges, and r²SCAN+rVV10 finite displacements for the vibrations at Γ, in a clamped cell at 0 K and at low optical frequency", "program": "The DFT code, with our own scripts for combining those by Veithen, Gonze and Ghosez's formula", "known_error": "In our tests on three crystals whose gaps in r²SCAN are under 1.5 eV, CdSe's r was 0.9 times the measured one, GaAs's 1.4 times, and CuCl's had the wrong sign."}, "notes": ["r is in Voigt's notation, with x, y and z along a, b and c. Symmetry gives the entries that aren't listed, and all change sign in the inverted crystal.", "Each largest value is over all polarisations of the light and directions of the field. The field's sense, which isn't given, is the one that makes r positive, and its parts' signs follow that.", "A field E changes the refractive index n by −n³rE/2.", "The tests that give the known error had no compound of Hg.", "The values leave out spin–orbit coupling.", "The remaining notes are on the crystal's structure and ground state.", "Without spin–orbit coupling, a narrow gap in r²SCAN+rVV10 of a compound of Sb, Te, Hg or Tl can be too wide as well as too narrow."], "values": {"largest_r_pm_per_V": 11.8, "largest_n3r_pm_per_V": 202, "largest_n3r_over_the_permittivity_along_the_field_pm_per_V": 13.7, "of_the_largest_r": {"light_polarised": "at θ = 51° from z and φ = 0° from x", "field": "at θ = 64° from z and φ = 0° from x", "electrons_part_pm_per_V": 3.64, "ions_part_pm_per_V": 8.19, "clamped_permittivity_along_the_field": 15.1, "vibrations_that_give_most": [{"frequency_cm-1": 58, "part_pm_per_V": 6.02, "kinetic_energy": "48% on S, 37% on Mg and 15% on Hg"}]}, "of_the_largest_n3r_over_the_permittivity": {"light_polarised": "at θ = 57° from z and φ = 0° from x", "field": "at θ = 48° from z and φ = 0° from x", "refractive_index": 2.582, "r_pm_per_V": 11.5, "electrons_part_pm_per_V": 3.61, "ions_part_pm_per_V": 7.86, "clamped_permittivity_along_the_field": 14.5, "vibrations_that_give_most": [{"frequency_cm-1": 58, "part_pm_per_V": 4.64, "kinetic_energy": "48% on S, 37% on Mg and 15% on Hg"}, {"frequency_cm-1": 146, "part_pm_per_V": 1.28, "kinetic_energy": "52% on S, 29% on Hg and 19% on Mg"}]}, "r_pm_per_V": {"r51": 10.8, "r13": 8.78, "r42": -7.94, "r23": -7.0, "r33": -0.1}, "electrons_parts_pm_per_V": {"r51": 3.27, "r13": 3.05, "r42": -3.43, "r23": -3.39, "r33": -0.23}, "ions_parts_pm_per_V": {"r51": 7.57, "r13": 5.73, "r42": -4.52, "r23": -3.61, "r33": 0.13}, "refractive_indices_for_light_polarised": {"along a": 2.609, "along b": 2.535, "along c": 2.52}}, "structure": {"cell": {"a": 4.125, "b": 12.313, "c": 5.781}, "sites": [["Mg", "2a", 0, 0, 0], ["Hg", "4d", 0, 0.3348, 0.0057], ["S", "2b", 0, 0.5, 0.2739], ["S", "4d", 0, 0.161, 0.2455]], "relaxed_in": "r²SCAN+rVV10", "starting_structure": "a calculated one from the Alexandria database"}, "ground_state": {"method": "r²SCAN+rVV10", "program": "dft", "energy_above_hull_meV_per_atom": 54, "magnetic_order": "none"}, "notes_on_the_results": {"notes": ["The electrons' response keeps r²SCAN's own gap, which is about 1.0 eV on its k-mesh, though a mesh can miss the band edges. The cell is clamped, as above its acoustic resonances, so the part that a piezoelectric strain adds is left out.", "The product n³r is largest for about the same light and field as r."]}, "run_times": {"this_property": ["r²SCAN DFPT Raman tensors and χ⁽²⁾ with their ground state (6 atoms, 72 k-points, 1,125-point k-mesh for the density and further k-points of its own for the field's response): 6.1 min on 16 vCPUs (AMD EPYC).", "r²SCAN+rVV10 finite-difference Γ-point phonons with their ground state (6 atoms, 144 k-points): 34 s on 16 vCPUs (AMD EPYC).", "r²SCAN DFPT permittivity and Born charges with their ground state (6 atoms, 144 k-points, 972-point k-mesh for the density and further k-points of its own for the field's response): 2.5 min on 4 vCPUs (Intel Xeon 6975P-C).", "Together these used 2.0 vCPU-hours."]}}